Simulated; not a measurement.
{"formula": "C15H9ClN4O", "space_group": "P-1", "property": "refractive index and optical absorption", "method": {"name": "r²SCAN+rVV10 by independent particles, moved to HSE06's gap, without excitons, local fields, phonons or spin–orbit coupling", "program": "dft", "known_error": "In our tests on three crystals of molecules or rare-gas atoms the refractive index was 6 to 9% too high, partly because their relaxed cells are denser than the measured ones."}, "notes": ["Local fields, which are strong in a molecule or a molecular ion, would lower the index most along its bonds, and can halve the birefringence, though they hardly changed a carbonate's.", "The onsets rest on HSE06's gap, which is too narrow in such crystals, and leave out excitons, which lower a real edge and so take back much of that error, or reverse it. In our two tests, that gap lay 0.3 and 0.4 eV above the measured edge of absorption.", "Coordinates of k are in the reciprocal axes of the conventional cell.", "The remaining notes are on the crystal's structure and ground state.", "In a crystal of molecules, the gap in r²SCAN+rVV10 was typically 35 to 45% narrower than by G₀W₀ in our tests."], "structure": {"cell": {"a": 7.243, "b": 7.226, "c": 13.15, "alpha": 83.84, "beta": 74.95, "gamma": 77.87}, "sites": [["C", "2i", -0.0069, 0.1207, 0.1261], ["C", "2i", 0.0334, 0.5727, 0.6654], ["C", "2i", 0.0688, 0.2514, 0.4795], ["C", "2i", 0.0992, 0.7788, 0.9495], ["C", "2i", 0.1171, 0.9468, 0.7803], ["C", "2i", 0.1181, 0.3468, 0.3819], ["C", "2i", 0.1245, 0.7622, 0.4707], ["C", "2i", 0.2247, 0.5887, 0.614], ["C", "2i", 0.2179, 0.4318, 0.7633], ["C", "2i", 0.2773, 0.6816, 0.5168], ["C", "2i", 0.3018, 0.7469, 0.9312], ["C", "2i", 0.2975, 0.329, 0.8465], ["C", "2i", 0.3187, 0.9133, 0.7627], ["C", "2i", 0.4125, 0.8144, 0.8375], ["C", "2i", 0.5026, 0.2866, 0.8318], ["H", "2i", 0.0459, 0.0274, 0.7222], ["H", "2i", 0.0605, 0.6462, 0.1033], ["H", "2i", 0.1501, 0.0925, 0.1108], ["H", "2i", 0.1572, 0.836, 0.3938], ["H", "2i", 0.1826, 0.1859, 0.5188], ["H", "2i", 0.2668, 0.3609, 0.3446], ["H", "2i", 0.3719, 0.6708, 0.9909], ["H", "2i", 0.4269, 0.6904, 0.479], ["H", "2i", 0.4304, 0.2088, 0.177], ["O", "2i", 0.3436, 0.4974, 0.677], ["N", "2i", 0.0074, 0.2914, 0.9552], ["N", "2i", 0.0348, 0.4719, 0.761], ["N", "2i", 0.1961, 0.2659, 0.9372], ["N", "2i", 0.3297, 0.7509, 0.1808], ["Cl", "2i", 0.4549, -0.0001, 0.645]], "relaxed_in": "r²SCAN+rVV10", "starting_structure": "a measured one from the Crystallography Open Database"}, "values": {"refractive_index_at_long_wavelengths": 1.97, "electronic_permittivity": 3.86, "refractive_index_at_589_nm": 2.2, "refractive_index_at_589_nm_by_polarisation": {"at 25° from b": 1.51, "at 24° from a": 2.09, "at 42° from c": 2.8}, "birefringence_at_long_wavelengths": 0.827, "birefringence_at_589_nm": 1.285, "abbe_number": null, "onset_of_direct_absorption_at_1_per_μm_eV": 2.71, "onset_above_band_gap_eV": 0.04, "onset_of_direct_absorption_at_10_per_μm_eV": 2.72, "direct_absorption_at_589_nm_per_μm": 0, "efficiency_of_an_ideal_solar_cell_0.5_μm_thick_by_direct_absorption_percent": 7.6}, "ground_state": {"method": "r²SCAN+rVV10", "program": "dft", "energy_above_hull_meV_per_atom": 340, "magnetic_order": "none"}, "notes_on_the_results": {"notes": ["Every transition is moved up by 0.63 eV, which makes the least direct gap 2.71 eV, as in HSE06. The band gap in HSE06 is 2.67 eV, and without phonons nothing is absorbed between the two.", "The transition across r²SCAN+rVV10's least direct gap, at a point near k = (0.26, 0.39, 0.17), is weak: its Kane energy 2|p|²/m is 0.62 eV, as a mean over polarisations. The first transition at that point whose mean Kane energy is 1 eV or more lies 2.43 eV higher. But absorption is strong just above that gap, so the transition across the least direct gap doesn't describe the edge.", "Some polarisation reaches 1 per μm at 2.71 eV, and each has done so by 3.55 eV. But they don't all reach it at once until 3.85 eV.", "Up to 10 eV, the mean ε₂, smoothed by 0.1 eV, has 6 peaks, of which the lowest in energy and the most prominent are 7.6 at 2.9 eV, 2.5 at 4.7 eV, 4.0 at 5.8 eV and 1.9 at 8.9 eV.", "The mean index rises by 0.4510 from 656 to 486 nm, for an Abbe number of 2.7, which doesn't count, since the crystal absorbs at or near those wavelengths.", "Sunlight (AM1.5G) offers 4.3 mA/cm² above the band gap of 2.67 eV, of which a film 500 nm thick on a mirror, with no reflection at its front, absorbs 3.5. With only the radiative loss of a perfect absorber with that gap, a film's efficiency would be 7.6%.", "The remaining notes are on the crystal's structure and ground state.", "Its volume ends 8% smaller than in the measured structure from which it began. The calculation leaves out thermal and zero-point expansion."]}, "run_times": {"this_property": ["HSE06 single point with band energies (60 atoms, 18 k-points, bands at 9 k-points): 34 s on 32 vCPUs (Intel Xeon).", "r²SCAN+rVV10 single point with independent-particle optics (60 atoms, 32 k-points, 8-point k-mesh for the optics, 254 bands, k·p interpolation between the k-points): 32 s on 16 vCPUs (Intel Xeon).", "r²SCAN+rVV10 single point with independent-particle optics (60 atoms, 32 k-points, 1 k-point for the optics, 79 empty bands): 31 s on 16 vCPUs (Intel Xeon).", "Together these used 35 vCPU-minutes."]}}